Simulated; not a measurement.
{"formula": "Ba2Nd2Fe4O11", "space_group": "Cmmm", "property": "magnetic ordering temperature, exchange couplings and magnons", "method": {"name": "r²SCAN linear response, with a classical Monte Carlo", "program": "Our DFT code and UppASD 6.0.2", "known_error": "On insulators it came within a fifth of the measured ordering temperature for 10 of 16 in our first test, but within a quarter for only 3 of 11 in a second, where it gave 0.5 to 5 times the measured one."}, "notes": ["The spins are turned slightly, with all the electrons free to relax, and the energy is mapped on E = −Σ J e·e over pairs of unit vectors, so a positive J favours parallel spins.", "The magnons are from linear spin-wave theory without anisotropy.", "In our runs on cells with fewer spins, where it is known, the moment that turns with each is usually 4 to 30% larger than a spin's size as it's given here, and more for the heavier d metals. So the magnons' bandwidth, and any speed, are probably too high by as much.", "The response is on a k-mesh of 18 points, with 772 empty bands and a smearing of 0.05 eV.", "The response leaves out the U with which the crystal was relaxed.", "The Curie–Weiss temperature is much rougher than an ordering temperature, and can have the wrong sign where couplings compete.", "The spins' sizes are as our DFT code shares out the whole cell's spin among its atoms, which gives them much of what they induce around them.", "A coupling's neighbours are the number of such pairs that an atom of its first site has, on average.", "With the same couplings, quantum spins S would have mean-field and Curie–Weiss temperatures (S + 1)/S times as large as these classical ones.", "For Cr, Mn, Fe and Ni, r²SCAN's couplings are about 1.1 to 1.7 times too strong (judging by Alaei et al., arXiv:2504.15764). Classical spins order too low, which partly hides that in the temperature.", "An element's sites are numbered as they come in the structure.", "The remaining notes are on the crystal's structure and ground state.", "Nd is calculated as trivalent, with its 4f electrons held in the core, so their moment and levels are left out. Its PAW file is pslibrary's, regenerated with an added f projector that was set by agreement with VASP.", "In our tests on oxides, the gap in r²SCAN with a U missed measured ones by 0.5 eV on average, and was about as often too wide as too narrow.", "r²SCAN+U can choose the wrong magnetic order, or give one to a crystal that really has none."], "structure": {"cell": {"a": 7.989, "b": 15.591, "c": 3.905}, "sites": [["Ba", "4e", 0.25, 0.25, 0], ["Nd", "4g", 0.27, 0, 0], ["Fe", "4j", 0, 0.125, 0.5], ["Fe", "4j", 0, 0.3761, 0.5], ["O", "2c", 0.5, 0, 0.5], ["O", "4i", 0, 0.0922, 0], ["O", "4i", 0, 0.3818, 0], ["O", "4j", 0, 0.2473, 0.5], ["O", "8q", 0.2411, 0.1055, 0.5]], "relaxed_in": "r²SCAN+U (U = 2.5 eV on Fe)", "starting_structure": "a measured one from the Crystallography Open Database"}, "values": {"neel_temperature_without_4f_moments_K": 738, "mean_field_temperature_without_4f_moments_K": 1070, "curie_weiss_temperature_without_4f_moments_K": -1050, "model_keeps_the_order": true, "magnon_bandwidth_meV": 138, "fastest_magnon_speed_km_per_s": 47, "mean_spins_as_shares_of_the_whole_spin_μB": {"Fe2": 4.26, "Fe1": 4.28}, "chief_couplings": [{"pair": "Fe2–Fe2", "distance_Å": 3.86, "neighbours": 1, "spins": "opposed", "J_meV": -50.0}, {"pair": "Fe2–Fe2", "distance_Å": 3.91, "neighbours": 2, "spins": "opposed", "J_meV": -43.8}, {"pair": "Fe1–Fe1", "distance_Å": 3.9, "neighbours": 2, "spins": "opposed", "J_meV": -52.9}, {"pair": "Fe1–Fe1", "distance_Å": 3.9, "neighbours": 1, "spins": "opposed", "J_meV": -3.7}, {"pair": "Fe2–Fe1", "distance_Å": 3.91, "neighbours": 1, "spins": "opposed", "J_meV": -67.0}, {"pair": "Fe2–Fe1", "distance_Å": 3.99, "neighbours": 2, "spins": "opposed", "J_meV": -40.8}, {"pair": "Fe2–Fe1", "distance_Å": 5.53, "neighbours": 2, "spins": "parallel", "J_meV": -1.4}, {"pair": "Fe2–Fe1", "distance_Å": 7.78, "neighbours": 1, "spins": "parallel", "J_meV": 4.3}]}, "ground_state": {"method": "r²SCAN+U", "program": "our DFT code", "energy_above_hull_meV_per_atom": 2, "magnetic_order_without_4f_moments": "antiferromagnetic"}, "notes_on_the_results": {"notes": ["In this calculation it is an insulator. The 4f spins of Nd are left out, since those electrons are held in the core. So these results are for the other spins alone. In the real crystal the 4f spins couple to those, which can change the order, its temperature and its magnons, most where the other spins' own couplings are weak.", "All of one atom's couplings add up to: Fe2 +292, Fe1 +260 meV. In such a sum each counts as positive where it favours this order. The model fades them out between 7 and 14 Å, and each sum is of the faded ones, though the chief couplings are given whole. In the model, parallel spins lie 273 meV per spin above this order, with the structure held.", "In the model this order is stable against every small turn, so no spiral, canting or other order lies lower.", "The remaining notes are on the crystal's structure and ground state.", "The crystal's relaxation began in space group Pmna with 38 atoms in the primitive cell, and ended within 0.03 Å of the higher symmetry of space group Cmmm."]}, "run_times": {"this_property": ["Our DFT code, r²SCAN single point (76 atoms, 18 k-points, spin-polarised, light settings): 29 s on 16 vCPUs (AMD EPYC).", "Our DFT code, r²SCAN single point with exchange couplings (76 atoms, 18 k-points, spin-polarised): 38 min on 32 vCPUs (AMD EPYC).", "UppASD, classical Heisenberg Monte Carlo temperature scan with the model's ground state and spin waves (16 spins and 1,424 couplings per cell, supercells of some thousands of spins): 28 s on 16 vCPUs (AMD EPYC).", "Together these used 21 vCPU-hours."]}}